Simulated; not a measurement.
{"formula": "YSc2AlS6", "space_group": "R3", "property": "phonon spectrum", "method": {"name": "harmonic phonons by finite displacements in r²SCAN", "program": "The DFT code for the forces and phonopy 4.13 for the interpolation, with our own scripts for the force constants and sums", "known_error": "In our tests of r²SCAN on insulators without moments, the highest optical frequency at Γ, without any longitudinal shift, was typically 1.3% from the measured one (91 crystals) and the entropy at 298 K 1.2% (62), with nine in ten within about 6 and 4%, but one soft polar mode was 30% too low."}, "notes": ["The force constants are from frozen waves at 4 distinct wavevectors, on a superlattice that is at least 12 Å across.", "The LO–TO splitting is from Born charges and ε∞ found by perturbation theory with r²SCAN.", "The optical frequencies at Γ are without the shift of the longitudinal modes.", "The sums over the modes are given whether or not the crystal survives to each temperature, and leave out anharmonicity and thermal expansion.", "An instability between the calculated wavevectors could be missed, as could a weak one to a uniform strain.", "The Debye temperature is that of a Debye spectrum with the same mean frequency, and can lie far from the usual one, which rests on the sound waves.", "The dispersion's lines are in the reciprocal axes of the conventional cell, and run from Γ up to the wave that doubles the primitive cell. A point with * is interpolated, which is least sure for the lowest branches, and can make a real mode imaginary. At ζ = 0 the longitudinal modes have their shift for that direction.", "Wavevectors q are in the reciprocal axes of the conventional cell.", "The remaining notes are on the crystal's structure and ground state.", "The gap in r²SCAN is typically 20 to 30% too narrow, by our tests."], "values": {"has_imaginary_modes": false, "highest_frequency_cm-1": 410, "optical_frequencies_at_gamma_cm-1": [109, 131, 131, 151, 151, 164, 168, 168, 176, 206, 206, 217, 234, 234, 256, 261, 261, 277, 277, 284, 288, 288, 313, 330, 332, 332, 353], "highest_longitudinal_frequency_at_gamma_cm-1": 410, "frequencies_at_zone_boundary_cm-1": {"q = (1/2, 0, 1/2)": [70, 79, 89, 104, 120, 131, 150, 153, 173, 179, 188, 198, 204, 204, 208, 226, 235, 244, 248, 255, 267, 270, 289, 292, 302, 312, 336, 346, 372, 388], "q = (0, 1/2, 1)": [75, 86, 92, 114, 121, 131, 138, 141, 156, 164, 174, 184, 193, 208, 219, 229, 236, 248, 263, 268, 275, 281, 290, 295, 314, 320, 335, 338, 350, 365], "q = (0, 0, 3/2)": [84, 84, 91, 108, 108, 137, 157, 157, 174, 186, 186, 188, 197, 197, 215, 231, 235, 235, 251, 251, 274, 274, 294, 296, 296, 327, 330, 330, 373, 404]}, "dispersion_cm-1": {"(ζ, 0, 0)": {"ζ = 0": [0, 0, 0, 109, 131, 131, 151, 153, 164, 168, 176, 176, 206, 208, 217, 234, 234, 256, 261, 272, 277, 284, 284, 288, 313, 330, 330, 332, 353, 410], "ζ = 3/4*": [72, 79, 94, 112, 124, 132, 140, 157, 161, 174, 182, 190, 197, 202, 216, 235, 239, 243, 254, 263, 269, 277, 290, 292, 302, 322, 330, 342, 363, 389], "ζ = 3/2": [75, 86, 92, 114, 121, 131, 138, 141, 156, 164, 174, 184, 193, 208, 219, 229, 236, 248, 263, 268, 275, 281, 290, 295, 314, 320, 335, 338, 350, 365]}, "(ζ, ζ, 0)": {"ζ = 0": [0, 0, 0, 109, 131, 131, 151, 153, 164, 168, 176, 176, 206, 208, 217, 234, 234, 256, 261, 272, 277, 284, 284, 288, 313, 330, 330, 332, 353, 410], "ζ = 1/3*": [76, 85, 92, 109, 114, 132, 140, 149, 161, 171, 180, 192, 198, 210, 222, 226, 239, 249, 254, 258, 267, 275, 286, 298, 301, 313, 333, 347, 362, 377], "ζ = 1/2": [75, 86, 92, 114, 121, 131, 138, 141, 156, 164, 174, 184, 193, 208, 219, 229, 236, 248, 263, 268, 275, 281, 290, 295, 314, 320, 335, 338, 350, 365]}, "(0, 0, ζ)": {"ζ = 0": [0, 0, 0, 110, 131, 131, 151, 151, 165, 168, 168, 196, 206, 206, 219, 234, 234, 261, 261, 277, 277, 282, 288, 288, 301, 330, 332, 332, 349, 406], "ζ = 3/4*": [54, 55, 86, 111, 123, 126, 146, 153, 158, 168, 184, 196, 196, 212, 218, 236, 238, 255, 255, 262, 265, 284, 292, 292, 292, 328, 331, 332, 365, 405], "ζ = 3/2": [84, 84, 91, 108, 108, 137, 157, 157, 174, 186, 186, 188, 197, 197, 215, 231, 235, 235, 251, 251, 274, 274, 294, 296, 296, 327, 330, 330, 373, 404]}}, "density_of_states": {"bin_width_cm-1": 25, "percent_of_modes": [0, 0, 3, 7, 7, 7, 10, 10, 7, 9, 11, 10, 6, 7, 4, 2, 0]}, "mean_frequency_cm-1": 221, "mean_frequency_by_element_cm-1": {"Y": 145, "Sc": 208, "Al": 240, "S": 234}, "debye_temperature_of_the_mean_frequency_K": 423, "widest_gap_cm-1": 0, "zero_point_energy_meV_per_atom": 41.0, "vibrational_free_energy_meV_per_atom": {"50 K": 41, "100 K": 39, "200 K": 25, "298 K": 2, "600 K": -111, "1000 K": -320}, "vibrational_entropy_J_per_K_mol_atoms": {"50 K": 1.7, "100 K": 7.2, "200 K": 18.5, "298 K": 27.0, "600 K": 43.5, "1000 K": 56.0}, "isochoric_heat_capacity_J_per_K_mol_atoms": {"50 K": 4.2, "100 K": 12.1, "200 K": 20.0, "298 K": 22.5, "600 K": 24.3, "1000 K": 24.7}, "isochoric_specific_heat_at_298_K_J_per_g_K": 0.564, "mean_on_site_force_constant_N_per_m": {"Y": 140, "Sc": 133, "Al": 101, "S": 117}, "rms_displacement_along_one_axis_at_298_K_Å": {"Y": 0.089, "Sc": 0.088, "Al": 0.094, "S": 0.091}, "rms_displacement_along_one_axis_at_0_K_Å": {"Y": 0.041, "Sc": 0.047, "Al": 0.055, "S": 0.052}, "rms_displacement_by_axis_at_298_K_Å": {"Y": {"c": 0.09, "perpendicular to c": 0.089}, "Sc": {"c": 0.09, "perpendicular to c": 0.087}, "Al": {"c": 0.095, "perpendicular to c": 0.093}, "S": {"c": 0.095, "perpendicular to c": 0.089}}}, "structure": {"cell": {"a": 6.472, "c": 17.521}, "sites": [["Y", "3a", 0, 0, 0], ["Sc", "3a", 0, 0, 0.1977], ["Sc", "3a", 0, 0, 0.7024], ["Al", "3a", 0, 0, 0.5072], ["S", "9b", 0.0039, 0.3521, 0.7724], ["S", "9b", 0.0508, 0.6833, 0.2653]], "relaxed_in": "r²SCAN", "starting_structure": "a calculated one from the Alexandria database"}, "ground_state": {"method": "r²SCAN", "program": "dft", "energy_above_hull_meV_per_atom": 88, "magnetic_order": "none"}, "notes_on_the_results": {"notes": ["The zone's boundary is listed only where a wave doubles the cell. The softest mode there has 50% of its kinetic energy on S, 30% on Y and 16% on Sc. S moves furthest.", "The spectrum has no gap wider than 6 cm⁻¹."]}, "run_times": {"this_property": ["r²SCAN single point, 21 runs (10 atoms, 128 k-points): 18 to 33 s each on 4 vCPUs, summing to 8.8 min.", "r²SCAN single point, 72 runs (20 atoms, 64 k-points): 8 to 32 s each on 16 vCPUs, summing to 18 min.", "r²SCAN DFPT permittivity and Born charges with their ground state (10 atoms, 81 k-points, further k-points of its own for the field's response): 11 s on 16 vCPUs (AMD EPYC).", "phonopy, phonon spectrum and thermal properties from given force constants (10 atoms): 3 s on 4 vCPUs (Intel Xeon).", "phonopy, phonon density of states from given force constants (10 atoms): 2 s on 4 vCPUs (Intel Xeon).", "phonopy, phonon dispersion from given force constants (10 atoms): 3 s on 4 vCPUs (Intel Xeon).", "Together these used 5.3 vCPU-hours."]}}